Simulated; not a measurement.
{"formula": "TlFePuO6", "space_group": "C2/c", "property": "magnetic ordering temperature, exchange couplings and magnons", "method": {"name": "r²SCAN+U (U = 2.5 eV on Fe and 1 eV on Pu) fit to collinear orders' energies, with a classical Monte Carlo", "program": "The DFT code and UppASD 6.0.2", "known_error": "On oxides and fluorides with a U it was mostly too low, and came within a quarter of the measured ordering temperature for 7 of 9 in our first test but only 1 of 11 in a second, where it gave 0.1 to 2 times the measured one, and it was far too high for a ferromagnetic iodide."}, "notes": ["These values belong to the calculated collinear order, which may well not be the real one, and another order would have others.", "The couplings are from the energies of collinear orders, with the relaxed crystal held. 22 runs were made, in cells of up to 72 atoms. The k-meshes have 18 to 24 points.", "The Curie–Weiss temperature is much rougher than an ordering temperature, and can have the wrong sign where couplings compete.", "With a U the couplings and magnons may still be too strong. Classical spins order too low, which can hide that in the temperature.", "The remaining notes are on the crystal's structure and ground state.", "An order of f orbitals can distort a crystal far more here than it really does.", "In our tests on oxides, the gap in r²SCAN with a U missed measured ones by 0.5 eV on average, and was about as often too wide as too narrow.", "With spin–orbit coupling a gap in r²SCAN+U is usually too narrow, so it needn't be nearer the real one than the gap without.", "r²SCAN+U can choose the wrong magnetic order, or give one to a crystal that really has none."], "caution": "Some of these results are doubtful; see the notes after them.", "values": {"neel_temperature_K": null}, "structure": {"cell": {"a": 5.579, "b": 9.018, "c": 9.53, "beta": 91.14}, "sites": [["Tl", "4a", 0, 0, 0], ["Fe", "4e", 0, 0.3086, 0.25], ["Pu", "4e", 0, 0.6494, 0.25], ["O", "8f", 0.1395, 0.4853, 0.1393], ["O", "8f", 0.1553, 0.1628, 0.128], ["O", "8f", 0.1803, 0.1981, 0.6427]], "relaxed_in": "r²SCAN+U (U = 2.5 eV on Fe and 1 eV on Pu)", "starting_structure": "a calculated one from the Alexandria database"}, "ground_state": {"method": "r²SCAN+U", "program": "dft", "energy_above_hull_meV_per_atom": 156, "magnetic_order": "antiferromagnetic"}, "notes_on_the_results": {"notes": ["Because of the f moments of Pu, none of the figures below is given as a value.", "They are fitted to E = −Σ J e·e over pairs of unit vectors, so a positive J favours parallel spins. There are 16 couplings, out to 6.9 Å, which take in those of longer bonds. Of the couplings, 6 are too small to tell from none, and taken as none. The fit misses the energies by 0.39 meV per spin, where those energies span 12 meV per spin. So large a misfit could hide weak couplings that matter, so the results are rough. The spins are Fe 5.0 and Pu 2.0 μB, by the orders' net moments. Spin–orbit coupling is left out, and the functional describes the f moments of Pu badly, so what follows may be far from the truth.", "The chief couplings in meV, each with the first atom's number of such neighbours and how their spins lie: Fe–Pu −2.14 (1 at 3.07 Å, opposed), +3.63 (2 at 3.14 Å, parallel), +0.69 (2 at 4.78 Å, opposed), +0.86 (1 at 5.94 Å, opposed); Fe–Fe −0.96 (4 at 5.30 Å, opposed), −0.93 (2 at 5.57 Å, opposed), −2.30 (2 at 5.67 Å, opposed), +0.47 (2 at 5.88 Å, parallel); Pu–Pu +0.77 (4 at 5.30 Å, opposed), −0.72 (2 at 5.58 Å, parallel).", "All of one atom's couplings add up to: Fe +18.4, Pu +2.62 meV. In such a sum each counts as positive where it favours this order. In the model, parallel spins lie 3.5 meV per spin above this order, with the structure held.", "Cooled in UppASD, the model ends in a spiral or canted state, 0.03 meV per spin below this order. That gain is 0.6% of the cooled state's energy. In that state the Fe–Pu pairs at 3.14 Å that are parallel in this order have a mean cosine of +0.93, and the Pu–Pu pairs at 5.30 Å that are opposed in this order have a mean cosine of −0.50. The gain is under twice what the fit misses its own energies by, so it doesn't show which state is really lower.", "In a classical Monte Carlo (UppASD) the cooled state orders at 35 K, against 54 K in mean field. That state isn't the collinear order that was calculated. The Curie–Weiss temperature is −11 K for these classical spins.", "With the same couplings, quantum spins that all had one S would have mean-field and Curie–Weiss temperatures (S + 1)/S times as large as these classical ones. But the model's moments differ in size, and if the real spins do too, no such factor holds.", "The remaining notes are on the crystal's structure and ground state.", "The crystal's relaxation began in space group P-31c with 18 atoms in the primitive cell, and didn't keep that symmetry.", "The ground state's moments on plutonium are the spins alone, without the orbital moments that spin–orbit coupling brings. The real moments on plutonium, and their order, may be quite different, or they may vanish.", "The ground state's band edges weren't searched for again with spin–orbit coupling, so its gap with that may be too wide."]}, "run_times": {"this_property": ["r²SCAN+U single point, 22 runs (spin-polarised): from 28 s (36 atoms, 24 k-points) to 4.0 min (72 atoms, 18 k-points) on 16 vCPUs, summing to 29 min.", "UppASD, classical Heisenberg Monte Carlo temperature scan with the model's ground state (8 spins and 56 couplings per cell, supercells of some thousands of spins): 28 s on 16 vCPUs (AMD EPYC).", "Together these used 8.0 vCPU-hours."]}}